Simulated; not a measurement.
{"series": "added H, on bare Al(111)", "what_changes": "the coverage", "about": "These values are gathered from the members' own records, and the series may have further members that aren't given here. A pair of members is compared in the methods that have both. The methods disagree on it if two put it in opposite orders, each by more than any stated margin, and it's otherwise too close to tell if one is within that margin. Signs are counted likewise. A percentage is null where the mean size is within the margin. Agreement between methods doesn't show that they're right.", "quantities": [{"quantity": "the mean energy of 1/2 H₂(g) → H(surface), in eV", "methods_and_checks": ["r²SCAN+rVV10, on the lowest structures that a search on learned potentials and DFT's relaxations found. A mean or a change counts from the starting surface. RPBE and rev-vdW-DF2 are single points on the r²SCAN+rVV10 structures and lattice, and of those only rev-vdW-DF2 has dispersion. The cell keeps the untreated lattice, so a modified layer can be strained. Energies have no zero-point, thermal or spin–orbit terms, and none is a barrier. Against measurements, r²SCAN+rVV10 overbound atoms on metals by a mean 12% of their bonds (28% for halogens), where RPBE erred by 5%, and its shifts of levels were off by 38%. Both missed our marks."], "members": [{"member": "1.2 per nm², or 1/12 for each (1×1) cell of the unreconstructed face", "note": "The added atoms lie on the surface, and break none of its back bonds.", "r²SCAN+rVV10": 0.19, "RPBE": 0.36, "rev-vdW-DF2": 0.24}, {"member": "3.6 per nm², or 1/4 for each (1×1) cell of the unreconstructed face", "note": "The added atoms lie on the surface, and break none of its back bonds.", "r²SCAN+rVV10": 0.21, "RPBE": 0.38, "rev-vdW-DF2": 0.27}, {"member": "4.8 per nm², or 1/3 for each (1×1) cell of the unreconstructed face", "note": "Back bonds broken in the cell: 8. Added atoms that lie beneath a neighbour: 0. Atoms other than H, N, O, S and halogens that lie over 1.2 Å from the starting places that they best match: 1 Al (up to 4.6 Å; 1 lifted by over 1.5 Å, and at most 2.1). New bonds among the surface's own atoms: 2 Al–Al.", "r²SCAN+rVV10": 0.16, "RPBE": 0.26, "rev-vdW-DF2": 0.15}, {"member": "7.3 per nm², or 1/2 for each (1×1) cell of the unreconstructed face", "note": "Back bonds broken in the cell: 8. Added atoms that lie beneath a neighbour: 3. Atoms other than H, N, O, S and halogens that lie over 1.2 Å from the starting places that they best match: 1 Al (up to 5.1 Å; 1 lifted by over 1.5 Å, and at most 2.6). New bonds among the surface's own atoms: 1 Al–Al.", "r²SCAN+rVV10": 0.09, "RPBE": 0.2, "rev-vdW-DF2": 0.08}, {"member": "10.9 per nm², or 3/4 for each (1×1) cell of the unreconstructed face", "note": "Back bonds broken in the cell: 8. Added atoms that lie beneath a neighbour: 3. Atoms other than H, N, O, S and halogens that lie over 1.2 Å from the starting places that they best match: 1 Al (up to 5.0 Å; 1 lifted by over 1.5 Å, and at most 2.5). New bonds among the surface's own atoms: 1 Al–Al.", "r²SCAN+rVV10": 0.08, "RPBE": 0.21, "rev-vdW-DF2": 0.09}, {"member": "14.5 per nm², or 1 for each (1×1) cell of the unreconstructed face", "note": "Back bonds broken in the cell: 15. Added atoms that lie beneath a neighbour: 6. Atoms other than H, N, O, S and halogens that lie over 1.2 Å from the starting places that they best match: 2 Al (up to 5.0 Å; 2 lifted by over 1.5 Å, and at most 2.6).", "r²SCAN+rVV10": 0.07, "RPBE": 0.19, "rev-vdW-DF2": 0.07}, {"member": "21.8 per nm², or 3/2 for each (1×1) cell of the unreconstructed face", "note": "Back bonds broken in the cell: 23. Added atoms that lie beneath a neighbour: 6. Atoms other than H, N, O, S and halogens that lie over 1.2 Å from the starting places that they best match: 4 Al (up to 3.8 Å; 4 lifted by over 1.5 Å, and at most 3.2).", "r²SCAN+rVV10": 0.05, "RPBE": 0.19, "rev-vdW-DF2": 0.06}, {"member": "29.0 per nm², or 2 for each (1×1) cell of the unreconstructed face", "note": "Back bonds broken in the cell: 39. Added atoms that lie beneath a neighbour: 12. Atoms other than H, N, O, S and halogens that lie over 1.2 Å from the starting places that they best match: 8 Al (up to 2.6 Å; 4 lifted by over 1.5 Å, and at most 2.0). With so many moved, another matching of the atoms could give far fewer broken and new bonds. New bonds among the surface's own atoms: 4 Al–Al.", "r²SCAN+rVV10": 0.04, "RPBE": 0.2, "rev-vdW-DF2": 0.05}], "agreement": {"margin": 0.03, "all methods": {"on_each_member's_sign": {"agree": 8, "disagree": 0}, "on_each_pair's_order": {"agree": 16, "disagree": 0, "too_close_to_tell": 12}}, "RPBE against r²SCAN+rVV10": {"on_each_member's_sign": {"agree": 8, "disagree": 0}, "on_each_pair's_order": {"agree": 16, "disagree": 0, "too_close_to_tell": 12}, "mean_difference": 0.138, "mean_absolute_difference_as_percent_of_the_mean_size": 123.6, "mean_absolute_difference_in_changes_between_members_as_percent_of_their_mean_size": 42.4}, "rev-vdW-DF2 against r²SCAN+rVV10": {"on_each_member's_sign": {"agree": 8, "disagree": 0}, "on_each_pair's_order": {"agree": 17, "disagree": 0, "too_close_to_tell": 11}, "mean_difference": 0.015, "mean_absolute_difference_as_percent_of_the_mean_size": 18.0, "mean_absolute_difference_in_changes_between_members_as_percent_of_their_mean_size": 37.8}}}, {"quantity": "the change of the work function, in eV", "methods_and_checks": [{"for": ["1.2 per nm², or 1/12 for each (1×1) cell of the unreconstructed face", "3.6 per nm², or 1/4 for each (1×1) cell of the unreconstructed face"], "about": "r²SCAN+rVV10, on the lowest structures that a search on learned potentials and DFT's relaxations found. A mean or a change counts from the starting surface. RPBE and rev-vdW-DF2 are single points on the r²SCAN+rVV10 structures and lattice, and of those only rev-vdW-DF2 has dispersion. The cell keeps the untreated lattice, so a modified layer can be strained. Energies have no zero-point, thermal or spin–orbit terms, and none is a barrier. Against measurements, r²SCAN+rVV10 overbound atoms on metals by a mean 12% of their bonds (28% for halogens), where RPBE erred by 5%, and its shifts of levels were off by 38%. Both missed our marks."}, {"for": ["4.8 per nm², or 1/3 for each (1×1) cell of the unreconstructed face", "7.3 per nm², or 1/2 for each (1×1) cell of the unreconstructed face", "10.9 per nm², or 3/4 for each (1×1) cell of the unreconstructed face", "14.5 per nm², or 1 for each (1×1) cell of the unreconstructed face", "21.8 per nm², or 3/2 for each (1×1) cell of the unreconstructed face", "29.0 per nm², or 2 for each (1×1) cell of the unreconstructed face"], "about": "r²SCAN+rVV10, on the lowest structures that a search on learned potentials and DFT's relaxations found. A mean or a change counts from the starting surface. RPBE and rev-vdW-DF2 are single points on the r²SCAN+rVV10 structures and lattice, and of those only rev-vdW-DF2 has dispersion. The cell keeps the untreated lattice, so a modified layer can be strained. Energies have no zero-point, thermal or spin–orbit terms, and none is a barrier. Against measurements, r²SCAN+rVV10 overbound atoms on metals by a mean 12% of their bonds (28% for halogens), where RPBE erred by 5%, and its shifts of levels were off by 38%. Both missed our marks. A rebuilt layer's shift of levels depends on the structure that its search ended in, which all the methods share. In 76 such layers a second search moved it by a mean 22% (0.24 eV) in r²SCAN+rVV10, and by up to 2 eV, with a change of sign. It moved 78 plain overlayers' shifts by a mean 4%, and seven of those by 0.05 to 0.5 eV."}], "members": [{"member": "1.2 per nm², or 1/12 for each (1×1) cell of the unreconstructed face", "r²SCAN+rVV10": -0.04, "RPBE": -0.04, "rev-vdW-DF2": -0.03}, {"member": "3.6 per nm², or 1/4 for each (1×1) cell of the unreconstructed face", "r²SCAN+rVV10": -0.12, "RPBE": -0.11, "rev-vdW-DF2": -0.09}, {"member": "4.8 per nm², or 1/3 for each (1×1) cell of the unreconstructed face", "r²SCAN+rVV10": 0.18, "RPBE": 0.21, "rev-vdW-DF2": 0.2}, {"member": "7.3 per nm², or 1/2 for each (1×1) cell of the unreconstructed face", "r²SCAN+rVV10": 0.08, "RPBE": 0.12, "rev-vdW-DF2": 0.12}, {"member": "10.9 per nm², or 3/4 for each (1×1) cell of the unreconstructed face", "r²SCAN+rVV10": 0.04, "RPBE": 0.09, "rev-vdW-DF2": 0.1}, {"member": "14.5 per nm², or 1 for each (1×1) cell of the unreconstructed face", "r²SCAN+rVV10": 0.19, "RPBE": 0.25, "rev-vdW-DF2": 0.25}, {"member": "21.8 per nm², or 3/2 for each (1×1) cell of the unreconstructed face", "r²SCAN+rVV10": 0.08, "RPBE": 0.16, "rev-vdW-DF2": 0.15}, {"member": "29.0 per nm², or 2 for each (1×1) cell of the unreconstructed face", "r²SCAN+rVV10": -0.19, "RPBE": -0.1, "rev-vdW-DF2": -0.09}], "agreement": {"margin": 0.03, "all methods": {"on_each_member's_sign": {"agree": 7, "disagree": 0, "too_close_to_tell": 1}, "on_each_pair's_order": {"agree": 24, "disagree": 0, "too_close_to_tell": 4}}, "RPBE against r²SCAN+rVV10": {"on_each_member's_sign": {"agree": 8, "disagree": 0}, "on_each_pair's_order": {"agree": 24, "disagree": 0, "too_close_to_tell": 4}, "mean_difference": 0.045, "mean_absolute_difference_as_percent_of_the_mean_size": 39.1, "mean_absolute_difference_in_changes_between_members_as_percent_of_their_mean_size": 23.7}, "rev-vdW-DF2 against r²SCAN+rVV10": {"on_each_member's_sign": {"agree": 7, "disagree": 0, "too_close_to_tell": 1}, "on_each_pair's_order": {"agree": 24, "disagree": 0, "too_close_to_tell": 4}, "mean_difference": 0.0488, "mean_absolute_difference_as_percent_of_the_mean_size": 42.4, "mean_absolute_difference_in_changes_between_members_as_percent_of_their_mean_size": 21.7}}}, {"quantity": "the energy to take off Al(g), in eV", "methods_and_checks": ["r²SCAN+rVV10. Each value is one local removal from the lowest structure that a search found, with ligands from within 5 Å. What stays behind was only relaxed, so a value is an upper bound, and can jump by several eV between members with the atom that was within reach and how well its hole heals. All the methods share those structures, so their agreement doesn't make such a jump a trend in etching. None has been checked against a measurement. RPBE and rev-vdW-DF2 are single points on the r²SCAN+rVV10 structures and lattice, and of those only rev-vdW-DF2 has dispersion. The cell keeps the untreated lattice, so a modified layer can be strained. Energies have no zero-point, thermal or spin–orbit terms, and none is a barrier."], "members": [{"member": "1.2 per nm², or 1/12 for each (1×1) cell of the unreconstructed face", "note": "Bonds cut: 9 Al–Al and 1 Al–H.", "r²SCAN+rVV10": 4.11, "RPBE": 3.44, "rev-vdW-DF2": 3.57}, {"member": "3.6 per nm², or 1/4 for each (1×1) cell of the unreconstructed face", "note": "Bonds cut: 9 Al–Al and 1 Al–H. With the rest in its lowest known form it would be 3.70 eV in r²SCAN+rVV10.", "r²SCAN+rVV10": 4.06, "RPBE": 3.36, "rev-vdW-DF2": 3.47}, {"member": "29.0 per nm², or 2 for each (1×1) cell of the unreconstructed face", "note": "Bonds cut: 5 Al–Al and 4 Al–H.", "r²SCAN+rVV10": 3.72, "RPBE": 3.1, "rev-vdW-DF2": 3.18}], "agreement": {"margin": 0.03, "all methods": {"on_each_member's_sign": {"agree": 3, "disagree": 0}, "on_each_pair's_order": {"agree": 3, "disagree": 0}}, "RPBE against r²SCAN+rVV10": {"on_each_member's_sign": {"agree": 3, "disagree": 0}, "on_each_pair's_order": {"agree": 3, "disagree": 0}, "mean_difference": -0.663, "mean_absolute_difference_as_percent_of_the_mean_size": 16.7, "mean_absolute_difference_in_changes_between_members_as_percent_of_their_mean_size": 20.5}, "rev-vdW-DF2 against r²SCAN+rVV10": {"on_each_member's_sign": {"agree": 3, "disagree": 0}, "on_each_pair's_order": {"agree": 3, "disagree": 0}, "mean_difference": -0.557, "mean_absolute_difference_as_percent_of_the_mean_size": 14.0, "mean_absolute_difference_in_changes_between_members_as_percent_of_their_mean_size": 12.8}}}, {"quantity": "the energy to take off AlH₃(g), in eV", "methods_and_checks": ["r²SCAN+rVV10. Each value is one local removal from the lowest structure that a search found, with ligands from within 5 Å. What stays behind was only relaxed, so a value is an upper bound, and can jump by several eV between members with the atom that was within reach and how well its hole heals. All the methods share those structures, so their agreement doesn't make such a jump a trend in etching. None has been checked against a measurement. RPBE and rev-vdW-DF2 are single points on the r²SCAN+rVV10 structures and lattice, and of those only rev-vdW-DF2 has dispersion. The cell keeps the untreated lattice, so a modified layer can be strained. Energies have no zero-point, thermal or spin–orbit terms, and none is a barrier."], "members": [{"member": "3.6 per nm², or 1/4 for each (1×1) cell of the unreconstructed face", "note": "Bonds cut: 9 Al–Al and 8 Al–H. It had 1 of its 3 ligands, and took 2 from other atoms.", "r²SCAN+rVV10": 1.59, "RPBE": 0.72, "rev-vdW-DF2": 1.07}, {"member": "4.8 per nm², or 1/3 for each (1×1) cell of the unreconstructed face", "note": "Bonds cut: 3 Al–Al and 2 Al–H. It had 3 of its 3 ligands already.", "r²SCAN+rVV10": 1.48, "RPBE": 0.88, "rev-vdW-DF2": 1.25}, {"member": "7.3 per nm², or 1/2 for each (1×1) cell of the unreconstructed face", "note": "Bonds cut: 1 Al–Al and 3 Al–H. It had 3 of its 3 ligands already. With the rest in its lowest known form it would be 1.61 eV in r²SCAN+rVV10.", "r²SCAN+rVV10": 1.74, "RPBE": 1.17, "rev-vdW-DF2": 1.57}, {"member": "10.9 per nm², or 3/4 for each (1×1) cell of the unreconstructed face", "note": "Bonds cut: 3 Al–H and 1 Al–Al. It had 3 of its 3 ligands already.", "r²SCAN+rVV10": 1.69, "RPBE": 1.12, "rev-vdW-DF2": 1.54}, {"member": "14.5 per nm², or 1 for each (1×1) cell of the unreconstructed face", "note": "Bonds cut: 3 Al–H. It had 3 of its 3 ligands already.", "r²SCAN+rVV10": 1.42, "RPBE": 0.85, "rev-vdW-DF2": 1.32}, {"member": "21.8 per nm², or 3/2 for each (1×1) cell of the unreconstructed face", "note": "Bonds cut: 1 Al–Al and 4 Al–H. It had 3 of its 3 ligands already.", "r²SCAN+rVV10": 2.13, "RPBE": 1.41, "rev-vdW-DF2": 1.87}, {"member": "29.0 per nm², or 2 for each (1×1) cell of the unreconstructed face", "note": "Bonds cut: 1 Al–Al and 6 Al–H. It had 3 of its 3 ligands already.", "r²SCAN+rVV10": 2.31, "RPBE": 1.22, "rev-vdW-DF2": 1.97}], "agreement": {"margin": 0.03, "all methods": {"on_each_member's_sign": {"agree": 7, "disagree": 0}, "on_each_pair's_order": {"agree": 16, "disagree": 4, "too_close_to_tell": 1}}, "RPBE against r²SCAN+rVV10": {"on_each_member's_sign": {"agree": 7, "disagree": 0}, "on_each_pair's_order": {"agree": 17, "disagree": 3, "too_close_to_tell": 1}, "mean_difference": -0.713, "mean_absolute_difference_as_percent_of_the_mean_size": 40.4, "mean_absolute_difference_in_changes_between_members_as_percent_of_their_mean_size": 56.1}, "rev-vdW-DF2 against r²SCAN+rVV10": {"on_each_member's_sign": {"agree": 7, "disagree": 0}, "on_each_pair's_order": {"agree": 17, "disagree": 3, "too_close_to_tell": 1}, "mean_difference": -0.253, "mean_absolute_difference_as_percent_of_the_mean_size": 14.3, "mean_absolute_difference_in_changes_between_members_as_percent_of_their_mean_size": 42.0}}}, {"quantity": "the energy to take off AlH(g), in eV", "methods_and_checks": ["r²SCAN+rVV10. Each value is one local removal from the lowest structure that a search found, with ligands from within 5 Å. What stays behind was only relaxed, so a value is an upper bound, and can jump by several eV between members with the atom that was within reach and how well its hole heals. All the methods share those structures, so their agreement doesn't make such a jump a trend in etching. None has been checked against a measurement. RPBE and rev-vdW-DF2 are single points on the r²SCAN+rVV10 structures and lattice, and of those only rev-vdW-DF2 has dispersion. The cell keeps the untreated lattice, so a modified layer can be strained. Energies have no zero-point, thermal or spin–orbit terms, and none is a barrier."], "members": [{"member": "4.8 per nm², or 1/3 for each (1×1) cell of the unreconstructed face", "note": "Bonds cut: 3 Al–Al and 2 Al–H. It had 1 of its 1 ligand already.", "r²SCAN+rVV10": 3.0, "RPBE": 2.43, "rev-vdW-DF2": 2.6}, {"member": "7.3 per nm², or 1/2 for each (1×1) cell of the unreconstructed face", "note": "Bonds cut: 9 Al–Al and 2 Al–H. It had none of its 1 ligand, and took 1 from other atoms.", "r²SCAN+rVV10": 3.59, "RPBE": 2.79, "rev-vdW-DF2": 2.98}, {"member": "10.9 per nm², or 3/4 for each (1×1) cell of the unreconstructed face", "note": "Bonds cut: 3 Al–H and 8 Al–Al. It had 1 of its 1 ligand already.", "r²SCAN+rVV10": 3.2, "RPBE": 2.38, "rev-vdW-DF2": 2.64}, {"member": "14.5 per nm², or 1 for each (1×1) cell of the unreconstructed face", "note": "Bonds cut: 3 Al–H. It had 1 of its 1 ligand already.", "r²SCAN+rVV10": 3.42, "RPBE": 2.86, "rev-vdW-DF2": 3.06}, {"member": "21.8 per nm², or 3/2 for each (1×1) cell of the unreconstructed face", "note": "Bonds cut: 8 Al–Al and 1 Al–H. It had 1 of its 1 ligand already.", "r²SCAN+rVV10": 3.39, "RPBE": 2.55, "rev-vdW-DF2": 2.81}], "agreement": {"margin": 0.03, "all methods": {"on_each_member's_sign": {"agree": 5, "disagree": 0}, "on_each_pair's_order": {"agree": 7, "disagree": 2, "too_close_to_tell": 1}}, "RPBE against r²SCAN+rVV10": {"on_each_member's_sign": {"agree": 5, "disagree": 0}, "on_each_pair's_order": {"agree": 7, "disagree": 2, "too_close_to_tell": 1}, "mean_difference": -0.718, "mean_absolute_difference_as_percent_of_the_mean_size": 21.6, "mean_absolute_difference_in_changes_between_members_as_percent_of_their_mean_size": 57.9}, "rev-vdW-DF2 against r²SCAN+rVV10": {"on_each_member's_sign": {"agree": 5, "disagree": 0}, "on_each_pair's_order": {"agree": 8, "disagree": 1, "too_close_to_tell": 1}, "mean_difference": -0.502, "mean_absolute_difference_as_percent_of_the_mean_size": 15.1, "mean_absolute_difference_in_changes_between_members_as_percent_of_their_mean_size": 48.6}}}]}